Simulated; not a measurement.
{"formula": "C5H7FO4", "space_group": "P2_1/c", "property": "refractive index and optical absorption", "method": {"name": "r²SCAN+rVV10 by independent particles, moved to HSE06's gap, without excitons, local fields, phonons or spin–orbit coupling", "program": "dft", "known_error": "In our tests on three crystals of molecules or rare-gas atoms the refractive index was 6 to 9% too high, partly because their relaxed cells are denser than the measured ones."}, "notes": ["Local fields, which are strong in a molecule or a molecular ion, would lower the index most along its bonds, and can halve the birefringence, though they hardly changed a carbonate's.", "The onsets rest on HSE06's gap, which is too narrow in such crystals, and leave out excitons, which lower a real edge and so take back much of that error, or reverse it. In our two tests, that gap lay 0.3 and 0.4 eV above the measured edge of absorption.", "Coordinates of k are in the reciprocal axes of the conventional cell.", "The remaining notes are on the crystal's structure and ground state.", "In a crystal of molecules, the gap in r²SCAN+rVV10 was typically 35 to 45% narrower than by G₀W₀ in our tests."], "values": {"refractive_index_at_long_wavelengths": 1.57, "electronic_permittivity": 2.47, "refractive_index_at_589_nm": 1.59, "refractive_index_at_589_nm_by_polarisation": {"along b": 1.54, "at 16° from c": 1.57, "at 13° from a": 1.65}, "birefringence_at_long_wavelengths": 0.108, "birefringence_at_589_nm": 0.113, "abbe_number": 63, "onset_of_direct_absorption_at_1_per_μm_eV": 6.65, "onset_above_band_gap_eV": 0.03, "onset_of_direct_absorption_at_10_per_μm_eV": 6.71, "direct_absorption_at_589_nm_per_μm": 0, "efficiency_of_an_ideal_solar_cell_0.5_μm_thick_by_direct_absorption_percent": 0.0}, "structure": {"cell": {"a": 6.057, "b": 10.38, "c": 9.189, "beta": 93.1}, "sites": [["C", "4e", 0.0136, 0.1208, 0.2381], ["C", "4e", 0.0679, 0.5007, 0.1849], ["C", "4e", 0.0777, 0.6373, 0.419], ["C", "4e", 0.3787, 0.1049, 0.6023], ["C", "4e", 0.4034, 0.6581, 0.5676], ["H", "4e", 0.0316, 0.7062, 0.1999], ["H", "4e", 0.3132, 0.1115, 0.4901], ["H", "4e", 0.3392, 0.1922, 0.661], ["H", "4e", 0.3427, 0.583, 0.6376], ["H", "4e", 0.3721, 0.7529, 0.6133], ["H", "4e", 0.4217, 0.1457, 0.9494], ["H", "4e", 0.4443, 0.5879, 0.8922], ["O", "4e", 0.0384, 0.1413, 0.9781], ["O", "4e", 0.0542, 0.5841, 0.8602], ["O", "4e", 0.2836, 0.5056, 0.1718], ["O", "4e", 0.2947, 0.648, 0.4239], ["F", "4e", 0.2406, 0.1143, 0.2381]], "relaxed_in": "r²SCAN+rVV10", "starting_structure": "a measured one from the Crystallography Open Database"}, "ground_state": {"method": "r²SCAN+rVV10", "program": "dft", "energy_above_hull_meV_per_atom": 251, "magnetic_order": "none"}, "notes_on_the_results": {"notes": ["Every transition is moved up by 1.35 eV, which makes the least direct gap 6.63 eV, as in HSE06. That is also its band gap, to within 0.02 eV.", "The transition across r²SCAN+rVV10's least direct gap, at the zone-boundary point k = (0.5, 0, 0), is weak: its Kane energy 2|p|²/m is 0.03 eV, as a mean over polarisations. That is summed over the 2 transitions within about 0.03 eV of the lowest. The first transition at that point whose mean Kane energy is 1 eV or more lies 1.03 eV higher. But absorption is strong just above that gap, so the transition across the least direct gap doesn't describe the edge.", "Some polarisation reaches 1 per μm at 6.63 eV, and at 7.07 eV all of them do, a spread of 0.44 eV. The first polarisation lies at 17° from c and the last at 35° from a, 70° apart.", "Up to 14 eV, the mean ε₂, smoothed by 0.1 eV, has peaks of 0.63 at 6.8 eV, 2.1 at 8.2 eV, 1.5 at 9.9 eV and 1.4 at 10.8 eV.", "The remaining notes are on the crystal's structure and ground state.", "Its volume ends 6% smaller than in the measured structure from which it began. The calculation leaves out thermal and zero-point expansion."]}, "run_times": {"this_property": ["HSE06 single point with band energies (68 atoms, 12 k-points, bands at 6 k-points): 44 s on 16 vCPUs (Intel Xeon).", "r²SCAN+rVV10 single point with independent-particle optics (68 atoms, 36 k-points, 18-point k-mesh for the optics, 266 bands, k·p interpolation between the k-points): 39 s on 16 vCPUs (AMD EPYC).", "r²SCAN+rVV10 single point with independent-particle optics (68 atoms, 36 k-points, 1 k-point for the optics, 104 empty bands): 26 s on 16 vCPUs (AMD EPYC).", "Together these used 29 vCPU-minutes."]}}